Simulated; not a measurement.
{"formula": "Ca4LaZn5", "space_group": "P4/mmm", "property": "relaxed structure and formation energy", "method": {"name": "r²SCAN", "program": "dft", "known_error": "On alloys and other crystals with few anions or none in our tests, it missed measured formation enthalpies by 0.05 eV per atom and volumes by 1.5% on average. Its competing phases and elements may have used any of our builds. Put on one zero, their energies agreed within 0.13 meV per atom in nine of ten, but about one magnetic run in fifty ended in another state."}, "notes": ["A learned potential took the relaxation's first steps, and DFT finished it. No distortion of lower symmetry was looked for, except any that an order of spins or orbitals brings, so the crystal may be unstable against one.", "The hull is built from a list of measured and predicted phases of these elements, in the same method. Most of those were relaxed by a learned potential and then loosely by DFT, which in a few left the potential's cell as it was.", "The states at the Fermi level are averaged over about 0.1 eV.", "A label such as Ca1 counts that element's sites, in the structure's order.", "The formation energy is relative to fcc Ca, double hcp La and hcp Zn.", "Our list of phases has no other structure of this formula, so none was compared."], "caution": "Some of these results are doubtful; see the notes after them.", "structure": {"cell": {"a": 3.674, "c": 18.423}, "sites": [["Ca", "2g", 0, 0, 0.2038], ["Ca", "2g", 0, 0, 0.4008], ["La", "1a", 0, 0, 0], ["Zn", "1d", 0.5, 0.5, 0.5], ["Zn", "2h", 0.5, 0.5, 0.1048], ["Zn", "2h", 0.5, 0.5, 0.3034]], "relaxed_in": "r²SCAN", "before_relaxation": {"source": "a calculated one from the Alexandria database", "space_group": "P4/mmm", "cell": {"a": 3.703, "c": 18.457}, "sites": [["Ca", "2g", 0, 0, 0.2032], ["Ca", "2g", 0, 0, 0.4006], ["La", "1a", 0, 0, 0], ["Zn", "1d", 0.5, 0.5, 0.5], ["Zn", "2h", 0.5, 0.5, 0.1031], ["Zn", "2h", 0.5, 0.5, 0.3023]]}}, "values": {"formation_energy_eV_per_atom": -0.25, "energy_above_hull_meV_per_atom": 30, "cohesive_energy_eV_per_atom": 2.21, "band_gap_eV": 0.0, "states_at_fermi_level_per_eV_per_atom": 0.68, "unenhanced_sommerfeld_coefficient_mJ_per_K2_per_mol_of_atoms": 1.6, "density_g_per_cm3": 4.18, "volume_Å3_per_atom": 24.87, "magnetic_order": "ferromagnetic", "kind_of_order_is_decided_in_this_method": false, "net_moment_μB_per_formula_unit": 0.24, "dimensions_of_bonding": 3, "is_polar": false, "nearest_neighbours_Å": {"Ca–Zn": 3.16, "La–Zn": 3.24}, "neighbours": {"Ca1": "8 Zn (4 at 3.17 and 4 at 3.18 Å), 5 Ca (1 at 3.63 and 4 at 3.67 Å) and 1 La at 3.76 Å", "Ca2": "8 Zn (4 at 3.16 and 4 at 3.18 Å) and 6 Ca (1 at 3.63, 1 at 3.65 and 4 at 3.67 Å)", "La": "8 Zn at 3.24 Å, 4 La at 3.67 Å and 2 Ca at 3.76 Å", "Zn1": "8 Ca at 3.18 Å", "Zn2": "4 Ca at 3.17 Å and 4 La at 3.24 Å", "Zn3": "8 Ca (4 at 3.16 and 4 at 3.18 Å)"}, "shortest_distances_of_other_pairs_Å": {"Zn–Zn": 3.62}, "lowest_mixture_of_other_formulas": [{"formula": "CaZn", "space_group": "Pnma", "share_of_atoms": 0.6, "formation_energy_eV_per_atom": -0.252, "structure_is_by_analogy": true}, {"formula": "CaLaZn2", "space_group": "Fm-3m", "share_of_atoms": 0.4, "formation_energy_eV_per_atom": -0.322, "structure_is_from": "the Materials Project"}], "energy_above_that_mixture_meV_per_atom": 30}, "notes_on_the_results": {"notes": ["The relaxed crystal is itself among the listed phases, one from Alexandria.", "The magnetic order is undecided, since a rougher run with opposed spins, which are slight within the atomic spheres, ended near or below parallel spins and wasn't followed up. DFT often gives a metal weak moments that the real one lacks, so this one's may not be real."]}, "run_times": {"relaxation_and_ground_state": ["The learned potential PET-MAD, first guess at the structure, which DFT may not use (10 atoms): 13 s on 4 vCPUs (AMD EPYC).", "r²SCAN single point, 5 runs (10 atoms): from 13 s (256 k-points, light settings) to 41 s (256 k-points, spin-polarised, light settings) on 4 vCPUs (AMD EPYC), summing to 2.0 min.", "r²SCAN single point, 5 runs (spin-polarised): from 13 s to 20 s (both of those: 20 atoms, 128 k-points, light settings) on 16 vCPUs (AMD EPYC), summing to 82 s.", "r²SCAN relaxation, 2 runs (10 atoms, 4 steps): 14 s (144 k-points, spin-polarised) and 14 s (392 k-points) on 16 vCPUs (AMD EPYC).", "r²SCAN single point with band energies (10 atoms, 392 k-points, bands at 124 k-points, spin-polarised): 29 s on 16 vCPUs (AMD EPYC).", "Together these used 46 vCPU-minutes."]}}